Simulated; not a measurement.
{"formula": "CaPdSi", "space_group": "Pnma", "property": "optical response and colour of a metal", "method": {"name": "r²SCAN", "program": "dft", "known_error": "In our tests on 21 metals, its reflectance near 633 nm missed the measured one by 4 percentage points in the median, but by 19 to 28 in copper, TiN and AuAl₂, and in an earlier test by 38 in VN."}, "notes": ["The spectrum is that of independent particles, without local fields or spin–orbit coupling. The free electrons' damping isn't calculated, but taken as 0.1 eV. The transitions between bands are smeared by 0.1 eV, and their lifetimes, which would smooth peaks and dips, are left out.", "A reflectance is a flat surface's at normal incidence, and the colour is that of its mirror reflection in daylight. They and ε are means over polarisations. The film is free-standing and has that mean ε, and the sunlight is AM1.5G. The sphere is far smaller than the wavelength, and a value for a range is a mean over photon energy. The dip is the lowest clear local minimum from 390 to 750 nm, and its place is only rough.", "The lowest plasmon is taken as the first energy at which ε₁ rises through zero with an ε₂ under 2, or under 5 if that zero is sharp. The strongest peak of energy loss can lie far higher."], "caution": "The crystal's structure or ground state is in some doubt; see the notes after the results.", "structure": {"cell": {"a": 7.138, "b": 4.4, "c": 7.235}, "sites": [["Ca", "4c", 0.008, 0.25, 0.1897], ["Pd", "4c", 0.3171, 0.25, 0.9077], ["Si", "4c", 0.1796, 0.25, 0.5856]], "relaxed_in": "r²SCAN", "starting_structure": "a calculated one from the Alexandria database"}, "values": {"unscreened_plasma_energy_of_free_electrons_eV": 4.12, "least_unscreened_plasma_energy_over_polarisations_eV": 3.5, "polarisation_of_plasmon_and_onset": "along b", "lowest_plasmon_eV": 2.25, "interband_onset_eV": null, "width_of_clear_window_above_plasmon_eV": 0.0, "reflectance_percent": {"450 nm": 39, "550 nm": 38, "633 nm": 59, "650 nm": 60}, "permittivity_at_633_nm": {"ε1": -4.1, "ε2": 7.7}, "dip_in_reflectance": {"wavelength_nm": 510, "reflectance_percent": 33}, "interband_ε2": {"0.5 eV": 64, "0.75 eV": 45, "1 eV": 28, "1.25 eV": 24, "1.5 eV": 14, "2 eV": 7.3, "3 eV": 10, "5 eV": 6.2}, "plasmonic_quality_−ε1/ε2_at_633_nm": 0.54, "colour_CIELAB": {"L*": 71, "a*": 16, "b*": 5, "C*": 17}, "sunlight_absorbed_by_an_opaque_piece_percent": 41, "daylight_through_a_10_nm_film_percent": 49, "width_of_hyperbolic_range_eV": 0.0, "absorption_of_a_small_sphere_in_water_um2_per_um3": {"400 to 700 nm": 26, "700 to 1350 nm": 6.4}, "mean_interband_ε2_from_800_to_2500_nm": 33}, "ground_state": {"method": "r²SCAN", "program": "dft", "energy_above_hull_meV_per_atom": 57, "magnetic_order": "none"}, "notes_on_the_results": {"notes": ["The free electrons' plasma energy is 4.12 eV (3.5 along a, 4.7 along b and 4.0 along c). The plasmon is given for light polarised along b, where the crystal conducts best. With the transitions between bands, the lowest plasmon lies at 2.25 eV, where that polarisation's ε₁ rises through zero and ε₂, with the free electrons' part, is 3.9. With such a loss a zero counts only if its width is under a fifth of its energy, and this one's width is 0.43 eV. By axis, the lowest plasmons are: none under 8 eV (a zero at 1.74 eV is too damped) along a, 2.25 eV along b and none under 8 eV (a zero at 2.40 eV is too damped) along c.", "Up to 8 eV, the mean ε₂ of the transitions between bands has a local peak of 11 at 2.9 eV. For light polarised along b, the ε₂ of the transitions between bands is already over 1 at 0.3 eV, the lowest energy that is looked at, so no onset is given. It is over 1 at the plasmon, so no clear window, in which it would stay under 1, opens there.", "At 633 nm, by axis, ε is 2.0 + 12i along a, −6.2 + 4.6i along b and −8.2 + 6.9i along c. Depending on the polarisation, it reflects 42% along a, 67% along b and 68% along c, a contrast of 26 points.", "Between 0.5 and 5 eV, a small sphere of it in water absorbs with its most prominent peak at 2.14 eV, where its cross-section for each volume is 39 μm² per μm³ and ε is −2.5 + 3.5i for the polarisation that absorbs most. By 5 eV that cross-section has risen further, to 59. The sphere's plasmon needs ε₁ near −3.5 and a small ε₂.", "From 3.14 eV to 4.53 eV, ε₁ is negative for one polarisation and positive for another, and that is the widest of several such stretches. But to count as hyperbolic it has to be larger in size than ε₂ in both, and no such range is 0.05 eV wide. Within that stretch it comes nearest at 3.72 eV, where ε is 0.40 + 5.2i along a, 1.9 + 6.5i along b and −1.7 + 6.8i along c.", "The remaining notes are on the crystal's structure and ground state.", "Another structure of this formula, one from the Materials Project in space group P2_1/c, lies 49 meV per atom below the crystal."]}, "run_times": {"this_property": ["r²SCAN single point with independent-particle optics (12 atoms, 240 k-points, 60-point k-mesh for the optics, 172 bands, k·p interpolation between the k-points): 82 s on 4 vCPUs (Intel Xeon)."]}}